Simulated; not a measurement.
{"formula": "YPTeSe3", "space_group": "P-1", "property": "band gap under pressure", "method": {"name": "r²SCAN+rVV10, from cells of slightly less and more volume with the shape and atoms relaxed, at 0 K", "program": "dft", "known_error": "In our tests of r²SCAN on nine mostly stiff crystals without moments, the gap's dE/d ln V was on average 1.0 eV from the measured one and its dE/dP 7 meV per GPa, though a soft crystal's error per GPa can be many times that."}, "notes": ["Its molecules, chains or layers are only weakly bound to one another, so the modulus, and any slope per GPa, is rough.", "The slopes leave out spin–orbit coupling, which can change them.", "The remaining notes are on the crystal's structure and ground state.", "Without spin–orbit coupling, a narrow gap in r²SCAN+rVV10 of a compound of Sb, Te, Hg or Tl can be too wide as well as too narrow."], "structure": {"cell": {"a": 6.779, "b": 6.881, "c": 7.113, "alpha": 88.6, "beta": 86.75, "gamma": 87.97}, "sites": [["Y", "2i", 0.1996, 0.2322, 0.068], ["P", "2i", 0.3016, 0.7512, 0.7922], ["Te", "2i", 0.3738, 0.7588, 0.1279], ["Se", "2i", 0.0984, 0.0066, 0.7401], ["Se", "2i", 0.1019, 0.5073, 0.7487], ["Se", "2i", 0.4318, 0.2539, 0.3919]], "relaxed_in": "r²SCAN+rVV10", "starting_structure": "a calculated one from the Open Quantum Materials Database"}, "values": {"gap_slope_with_pressure_meV_per_GPa": -108, "gap_slope_with_log_volume_eV": 2.5, "least_direct_gap_slope_with_log_volume_eV": 1.94, "hydrostatic_bulk_modulus_GPa": 23.1}, "ground_state": {"method": "r²SCAN+rVV10", "program": "dft", "energy_above_hull_meV_per_atom": 74, "band_gap_eV": 0.79, "band_gap_with_spin_orbit_eV": 0.76, "magnetic_order": "none"}, "notes_on_the_results": {"notes": ["With 2% less and more volume (steps of 0.02 in ln V), and the shape and atoms relaxed, the pressure changes by +0.51 and −0.41 GPa, which is a bulk modulus of 23.1 GPa. Each 1% of volume changes a by 0.12%, b by 0.29% and c by 0.60%, and the angles too.", "The r²SCAN+rVV10 gap changes by −49 meV when squeezed and by +51 meV when stretched, so dE/d ln V is 2.50 eV and dE/dP is −108.3 meV per GPa.", "The least direct gap changes by −38 meV when squeezed and by +40 meV when stretched, so its dE/d ln V is 1.94 eV and its dE/dP is −84.0 meV per GPa."]}, "run_times": {"this_property": ["r²SCAN+rVV10 relaxation in a fixed cell, 11 runs (12 atoms, 128 k-points): from 15 s (1 step) to 61 s (6 steps) on 16 vCPUs (Intel Xeon), summing to 7.3 min.", "r²SCAN+rVV10 single point with band energies, 3 runs (12 atoms, bands at 79 k-points): from 15 s (72 k-points) to 18 s (90 k-points) on 16 vCPUs (Intel Xeon), summing to 49 s.", "Together these used 2.2 vCPU-hours."]}}